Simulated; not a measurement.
{"formula": "La2Al2I", "space_group": "P6_3/mmc", "property": "orbital make-up of the electronic states", "method": {"name": "r²SCAN+rVV10, with Löwdin's projections of the states", "program": "our DFT code", "known_error": "In our tests on 61 crystals, our DFT code and VASP agreed within 0.05 eV on a centre and 1 point on a share nine times in ten, but another choice of orbitals often changes a share by 10 to 60% of itself, and typically moves a centre by 0.1 eV, or by 0.3 for an early metal's d and 0.7 for a metal's p."}, "notes": ["Our DFT code projects the states on free atoms' orbitals, made orthogonal by Löwdin's method, and our own script averages over energy, so counts and shares are approximate.", "A shell's centre is the mean energy of the middle 80% of its filled states, over all its element's atoms, and its marks are the means around their 10% and 90% points. Its count includes its share of the bonds, so a formally empty shell has one too.", "Energies are from the Fermi level, and states are counted down to −12 eV, or −17 for La 5d, Al 3p and I 5p. A shell may have gaps between its marks, so its centre is a mean and needn't be a level. Weight in a distant band can pull a mark far out, and the centre too.", "Densities of states are of both spins, and are converged to about 5%, except beside narrow peaks and in dips. Those at the Fermi level are averaged over about 0.1 eV, so beside a steep edge they take in its tail.", "The rest of the states lies in shells that aren't named, such as most elements' outer s, or in no orbital, as between the atoms. Most metals' empty p shells aren't projected on, so their neighbours' counts and shares take in part of that weight.", "The d shell of La is wide enough to take in part of the neighbours' states, so its weight in the filled states and at the Fermi level can be too high.", "The f shell of La is empty in the free atom, so its count is mixed in from other states, and its weight in the filled states and at the Fermi level depends much on the projection.", "These states are calculated without spin–orbit coupling, which would split I 5p."], "values": {"filled_shells": {"La 5d": {"electrons_per_atom": 2.3, "centre_eV": -1.94, "lower_mark_eV": -5.9, "upper_mark_eV": -0.3}, "La 4f": {"electrons_per_atom": 0.1, "centre_eV": -1.89, "lower_mark_eV": -5.2, "upper_mark_eV": -0.2}, "Al 3p": {"electrons_per_atom": 2.2, "centre_eV": -2.13, "lower_mark_eV": -5.4, "upper_mark_eV": -0.7}, "I 5p": {"electrons_per_atom": 5.1, "centre_eV": -5.25, "lower_mark_eV": -5.9, "upper_mark_eV": -4.6}}, "states_at_the_fermi_level_per_eV_per_atom": 0.36, "mean_states_per_eV_per_atom_in_ranges_from_the_fermi_level": {"−1.5 to 0 eV": 0.63, "−0.3 to 0 eV": 0.39, "0 to 0.3 eV": 0.38, "0 to 1.5 eV": 0.82}, "shares_at_the_fermi_level_percent": {"La 5d": 74, "Al 3p": 12, "La 4f": 6, "I 5p": 1, "the rest": 6}, "states_at_the_fermi_level_per_eV_per_atom_of_its_element": {"La 5d": 0.67, "La 4f": 0.054, "Al 3p": 0.11, "I 5p": 0.026}}, "structure": {"cell": {"a": 4.382, "c": 17.659}, "sites": [["La", "4e", 0, 0, 0.1192], ["Al", "4f", "1/3", "2/3", 0.5064], ["I", "2c", "1/3", "2/3", 0.25]], "relaxed_in": "r²SCAN+rVV10", "starting_structure": "a measured one from the Crystallography Open Database"}, "ground_state": {"method": "r²SCAN+rVV10", "program": "our DFT code", "energy_above_hull_meV_per_atom": 0, "magnetic_order": "none"}, "notes_on_the_results": {"notes": ["Within 1.5 eV of the Fermi level the density of states, per eV and atom and averaged over about 0.1 eV, is highest (2.16) at the upper end of that range. Within 1.5 eV of the Fermi level it is lowest (0.29) at +0.45 eV."]}, "run_times": {"this_property": ["Our DFT code, r²SCAN+rVV10 single point with density of states (10 atoms, 243 k-points, 1,156-point k-mesh for the density of states): 19 s on 16 vCPUs (AMD EPYC)."]}}